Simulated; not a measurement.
{"formula": "Al4GeS7", "space_group": "Pmn2_1", "property": "electronic permittivity and Born charges", "method": {"name": "HSE06 perturbation theory, with the ions held, on the structure from r²SCAN", "program": "dft", "known_error": "In our tests of HSE06 on 19 crystals without moments, the electronic permittivity was typically 2% from the measured one, and at worst 35% too low."}, "notes": ["The indices and the reflectance, at normal incidence, hold well below the gap and above the vibrations, and the polarisability is by Clausius and Mossotti's relation. A single permittivity is a mean over directions, and the single index and the reflectance follow from the mean electronic permittivity. The principal indices are listed lowest first, and the birefringence is their spread.", "Tensors have x along a and y in the plane of a and b, and a Born tensor is that of the atom at its site's listed position, with a row for each direction of the field. An element's sites are numbered in the structure's order.", "The structure's stability wasn't tested in HSE06.", "The remaining notes are on the crystal's structure and ground state.", "The gap in r²SCAN is typically 20 to 30% too narrow, by our tests."], "caution": "Some of these results are doubtful; see the notes after them.", "structure": {"cell": {"a": 15.062, "b": 6.283, "c": 6.061}, "sites": [["Al", "4b", 0.1219, 0.1763, 0], ["Al", "4b", 0.2497, 0.3281, 0.4698], ["Ge", "2a", 0, 0.6766, 0.6667], ["S", "2a", 0, 0.324, 0.8476], ["S", "4b", 0.1165, 0.825, 0.9052], ["S", "4b", 0.1253, 0.1848, 0.3623], ["S", "4b", 0.2456, 0.3288, 0.8528]], "relaxed_in": "r²SCAN", "starting_structure": "a calculated one from the Alexandria database"}, "values": {"electronic_permittivity": 4.53, "refractive_index": 2.13, "principal_refractive_indices": [2.074, 2.153, 2.156], "birefringence": 0.082, "reflectance_below_the_gap": 0.13, "electronic_polarisability_Å3_per_formula_unit": 37.0, "electronic_permittivity_tensor": [[4.63, 0, 0], [0, 4.65, 0], [0, 0, 4.3]], "born_charges_e": [{"site": "Al1", "mean": 2.67, "tensor": [[2.4, 0.18, 0.58], [-0.33, 2.9, -0.01], [-0.12, -0.03, 2.69]]}, {"site": "Al2", "mean": 2.6, "tensor": [[2.88, -0.13, -0.36], [-0.26, 2.21, 0.14], [0.22, 0, 2.7]]}, {"site": "Ge", "mean": 2.38, "tensor": [[2.81, 0, 0], [0, 2.8, 0.18], [0, 0.07, 1.52]]}, {"site": "S1", "mean": -1.92, "tensor": [[-2.04, 0, 0], [0, -2.54, 1.23], [0, 0.68, -1.17]]}, {"site": "S2", "mean": -1.99, "tensor": [[-2.61, -0.24, -0.99], [-0.04, -2.27, -0.55], [-0.61, -0.38, -1.1]]}, {"site": "S3", "mean": -1.73, "tensor": [[-1.68, -0.37, -0.57], [-0.24, -1.27, -0.29], [-0.37, -0.27, -2.24]]}, {"site": "S4", "mean": -1.77, "tensor": [[-1.38, -0.41, 0.38], [-0.34, -1.71, -0.18], [0.37, -0.14, -2.22]]}]}, "ground_state": {"method": "r²SCAN", "program": "dft", "energy_above_hull_meV_per_atom": 56, "magnetic_order": "none"}, "notes_on_the_results": {"notes": ["Those differ slightly, which adds to the error of any difference between the runs, and can by itself fail a check.", "The field's k-mesh was a little too coarse. So HSE06's response is corrected by two thirds of the change that r²SCAN shows from that mesh to a converged one, since HSE06's electronic permittivity changed by about that share in our tests. Uncorrected, the mean electronic permittivity is 4.48."]}, "run_times": {"this_property": ["HSE06 single point (24 atoms, 9 k-points): 43 s on 16 vCPUs (Intel Xeon).", "HSE06 DFPT permittivity and Born charges with their ground state (24 atoms, 9 k-points): 16 min on 32 vCPUs (Intel Xeon).", "r²SCAN DFPT permittivity and Born charges with their ground state (24 atoms, 9 k-points): 78 s on 16 vCPUs (Intel Xeon).", "r²SCAN DFPT permittivity and Born charges with their ground state (24 atoms, 18 k-points, further k-points of its own for the field's response): 17 s on 16 vCPUs (AMD EPYC).", "Together these used 9.2 vCPU-hours."]}}